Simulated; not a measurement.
{"formula": "Zr2CoIr", "space_group": "Amm2", "property": "magnetic ordering temperature, exchange couplings and magnons", "method": {"name": "r²SCAN linear response, with a classical Monte Carlo", "program": "The DFT code and UppASD 6.0.2"}, "notes": ["The spins are turned slightly, with all the electrons free to relax, and the energy is mapped on E = −Σ J e·e over pairs of unit vectors, so a positive J favours parallel spins.", "The Curie–Weiss temperature is much rougher than an ordering temperature, and can have the wrong sign where couplings compete.", "A coupling's neighbours are the number of such pairs that an atom of its first site has, on average.", "An element's sites are numbered as they come in the structure.", "The values leave out spin–orbit coupling.", "The remaining notes are on the crystal's structure and ground state.", "r²SCAN puts the magnetic metals Cr, Fe and Co too low in energy beside many of their compounds, so one that has been made can seem unstable, most of all where that element is among its competing phases.", "r²SCAN can give a metal moments that are too large, or that the real one lacks, and can choose the wrong order."], "caution": "Some of these results are doubtful; see the notes after them.", "structure": {"cell": {"a": 4.306, "b": 3.328, "c": 9.807}, "sites": [["Zr", "2a", 0, 0, 0], ["Zr", "2b", 0.5, 0, 0.2831], ["Co", "2a", 0, 0, 0.7313], ["Ir", "2b", 0.5, 0, 0.5586]], "relaxed_in": "r²SCAN", "starting_structure": "a calculated one from the Alexandria database"}, "values": {"neel_temperature_K": 277, "mean_field_temperature_K": 383, "curie_weiss_temperature_K": 170, "model_keeps_the_order": true, "magnon_bandwidth_meV": 357, "fastest_magnon_speed_km_per_s": 59, "mean_spins_by_hirshfeld_partitioning_μB": {"Co": 0.98}, "chief_couplings": [{"pair": "Co–Co", "distance_Å": 3.33, "neighbours": 2, "spins": "parallel", "J_meV": 26.0}, {"pair": "Co–Co", "distance_Å": 4.31, "neighbours": 2, "spins": "parallel", "J_meV": 9.7}, {"pair": "Co–Co", "distance_Å": 5.18, "neighbours": 4, "spins": "opposed", "J_meV": -4.1}, {"pair": "Co–Co", "distance_Å": 5.44, "neighbours": 4, "spins": "parallel", "J_meV": -4.1}, {"pair": "Co–Co", "distance_Å": 6.66, "neighbours": 2, "spins": "parallel", "J_meV": 5.8}, {"pair": "Co–Co", "distance_Å": 6.73, "neighbours": 8, "spins": "opposed", "J_meV": -1.1}]}, "ground_state": {"method": "r²SCAN", "program": "dft", "energy_above_hull_meV_per_atom": 84, "magnetic_order": "antiferromagnetic"}, "notes_on_the_results": {"notes": ["In this calculation it is a metal. The moment on Zr2 (0.28 μB) counts as induced, and not as a spin. Induced moments are by Hirshfeld's partitioning. The spins of Co are given the atoms' own moments, by Hirshfeld's partitioning, since the DFT code's figure for the moment that turns with each is much smaller, or of the other sign. The magnons depend on that choice, and are rough.", "All of one atom's couplings add up to: Co +99.1 meV. In such a sum each counts as positive where it favours this order. The model fades them out between 12 and 24 Å, and each sum is of the faded ones, though the chief couplings are given whole. In the model, parallel spins lie 28 meV per spin above this order, with the structure held.", "In the model this order is stable against every small turn, so no spiral, canting or other order lies lower.", "Moments this small change their size as they turn, which the model leaves out, so the temperatures may be wrong by a factor of two or more.", "The magnons are from linear spin-wave theory without anisotropy. The long waves' speed in the slowest direction couldn't be settled. The higher magnons would be broadened by the electrons' spin flips. The model holds these small moments at a fixed size, so its magnons may be far off.", "The response is on a k-mesh of 648 points, with a smearing of 0.1 eV.", "A metal's distant couplings converge slowly. In our test on 142 metals of up to 16 atoms, by the force theorem, a k-mesh 1.5 times as fine, with the couplings faded out by 36 Å, changed the mean-field temperature by a median 1%. It changed those stiffnesses and magnon speeds that we would give as values by a median 3%, and one in ten by over 14%, and it reversed the order's stability against small turns in 9 of the metals.", "The remaining notes are on the crystal's structure and ground state.", "The crystal lies 84 meV per atom above another structure of this formula, one built by analogy in space group Fm-3m."]}, "run_times": {"this_property": ["r²SCAN single point (8 atoms, 96 k-points, spin-polarised, light settings): 15 s on 4 vCPUs (Intel Xeon).", "r²SCAN single point with exchange couplings (8 atoms, 648 k-points, spin-polarised): 9.8 min on 16 vCPUs (Intel Xeon).", "UppASD, classical Heisenberg Monte Carlo temperature scan with the model's ground state and spin waves (2 spins and 852 couplings per cell, supercells of some thousands of spins): 6.6 min on 2 vCPUs (AMD EPYC).", "Together these used 2.8 vCPU-hours."]}}